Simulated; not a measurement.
{"formula": "BaGdAgSeS2", "space_group": "Cmcm", "property": "band gap", "method": {"name": "HSE06, without phonons or spin–orbit coupling", "program": "dft", "known_error": "In our tests on 80 compounds of Cu or Ag, HSE06 missed the measured gap by 0.35 eV on average, and was usually too narrow."}, "notes": ["Whether the gap is direct is judged in the zone of the magnetic cell, which is twice as large as the crystal's primitive cell and folds its bands.", "HSE06 with spin–orbit coupling isn't set up here for magnets.", "The remaining notes are on the crystal's structure and ground state.", "r²SCAN+rVV10 can choose the wrong magnetic order, or give one to a crystal that really has none."], "values": {"band_gap_eV": 2.35, "gap_type": "indirect", "least_direct_gap_eV": 2.52, "band_gap_with_spin_orbit_eV": null}, "structure": {"cell": {"a": 4.16, "b": 13.892, "c": 10.605}, "sites": [["Ag", "4c", 0, 0.4692, 0.25], ["Ba", "4c", 0, 0.7577, 0.25], ["Gd", "4a", 0, 0, 0], ["Se", "4c", 0, 0.0845, 0.25], ["S", "8f", 0, 0.3682, 0.0548]], "relaxed_in": "r²SCAN+rVV10", "starting_structure": "a calculated one from the Open Quantum Materials Database"}, "ground_state": {"method": "r²SCAN+rVV10", "program": "dft", "energy_above_hull_meV_per_atom": 27, "band_gap_eV": 1.85, "magnetic_order": "antiferromagnetic"}, "run_times": {"this_property": ["HSE06 single point with band energies (24 atoms, 12 k-points, bands at 5 k-points, spin-polarised): 76 s on 32 vCPUs (Intel Xeon).", "PBEsol+U single point (24 atoms, 4 k-points, spin-polarised): 20 s on 4 vCPUs (Intel Xeon).", "HSE06 single point (24 atoms, 12 k-points, spin-polarised): 51 s on 32 vCPUs (Intel Xeon).", "Together these used 69 vCPU-minutes."]}}